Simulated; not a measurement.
{"material": "amorphous Hf₆₆Al₃₄ oxide", "family": "amorphous high-κ oxides", "design": {"base": "Hf", "second": "Al", "second_percent": 34, "third": null, "third_percent": 0, "fourth": null, "fourth_percent": 0, "nitrogen": 0}, "nominal_atomic_percent": {"Al": 12.01, "Hf": 23.32, "O": 64.66}, "method": "One cell of this glass, which learned potentials quenched from the melt and DFT then relaxed. One cell's values scatter about the glass's. Springs kept the hot anions from pairing. So fast a quench leaves more disorder than a real glass has, and the composition may really crystallise or unmix. VASP then calculated the cells in r²SCAN+rVV10 at one k-point, without spin. A cell counts as relaxed if no force is over 0.15 eV/Å. A learned potential proposes how the ions follow a strain or a field, and directions in which it slides are pinned. That can leave one cell's modulus a fifth too high. The moduli are Voigt's averages, an upper bound. Neighbours are counted within 1.32 times the cation's usual distance to its three nearest anions, and their means are over the cations. The mean bond length averages each kind of bond's median. The formation energy is from the elements' crystals and molecules, whose runs had their own cutoff and k-meshes, with no correction. The electrons' responses are plain r²SCAN's. The spectrum is of independent electrons on a finer mesh, with the empty bands raised by HSE06's shift. Tauc's line is fitted where α is 30,000 to 200,000 per cm, and no gap is given where it ends well below the cells' lowest transitions. The index is at 633 nm, from ε∞ in a finite field, with that spectrum's dispersion.", "check_against_measurements": {"summary": "Against measurements on dense films and bulk glasses of oxides and oxynitrides, this method's mean error, and its root-mean-square error in a change, were: density 1% low and 5% (45 cases); Young's modulus 18% low and 21% (29 cases); index 1% high and 3% (34 cases); dielectric constant κ 3% low and 37% (76 cases); Tauc gap 13% low and 23% (31 cases, and 1 with no value). Over amorphous materials of all sorts, they were 1% high and 2% for 50 bond lengths, and 1% high and 13% for 53 coordination numbers. No formation energy or thermal conductivity was compared.", "properties": {"density": {"bar": "met", "least_change_taken_as_resolved": "12%"}, "Young's modulus": {"bar": "missed, with an error in a change of 21% (23% among films), against a bar of 11% and 64% for predicting no change", "least_change_taken_as_resolved": "26%"}, "refractive index": {"bar": "missed, with an error in a change of 4.1% among films, against a bar of 3.5% and 19% for predicting no change", "least_change_taken_as_resolved": "7%"}, "dielectric constant κ": {"bar": "missed, with an error in a change of 37% (45% among films), against a bar of 15% and 90% for predicting no change", "least_change_taken_as_resolved": "57%"}, "Tauc gap": {"bar": "missed, with an error in a change of 23%, against a bar of 9% and 39% for predicting no change", "least_change_taken_as_resolved": "26%"}, "mean bond length": {"bar": "missed, with an error in a change of 2.7% among films, against a bar of 2% and 22% for predicting no change", "least_change_taken_as_resolved": "4%"}, "mean coordination number": {"bar": "missed, with an error in a change of 13% (15% among films), against a bar of 10% and 69% for predicting no change", "least_change_taken_as_resolved": "17%"}}}, "atoms_in_the_cell": {"Al": 12, "Hf": 23, "O": 64}, "density_g_per_cm3": 7.816, "youngs_modulus_gpa": 169.87, "mean_coordination": 5.829, "mean_bond_length_angstrom": 2.02, "formation_energy_ev_per_atom": -3.573, "bulk_modulus_gpa": 121.495, "shear_modulus_gpa": 67.038, "failures": [], "structure_from_the_learned_potential": {"cubic_cell_side_angstrom": 10.522, "positions_angstrom": {"Al": [[4.835, 6.893, 5.066], [1.658, 7.537, 4.198], [9.7, 4.501, 8.03], [8.246, 1.443, 8.39], [2.476, 2.245, 1.296], [6.384, 5.778, 2.303], [5.612, 8.925, 2.511], [2.776, 2.143, 5.681], [9.952, 2.624, 10.312], [5.332, 2.762, 0.575], [0.254, 0.183, 8.881], [7.594, 1.406, 5.476]], "Hf": [[3.011, 9.297, 6.656], [2.232, 9.638, 2.252], [7.885, 0.237, 1.158], [5.283, 1.864, 8.118], [8.931, 7.222, 7.328], [0.115, 10.35, 5.898], [7.823, 8.894, 4.657], [2.02, 3.339, 8.698], [0.229, 1.938, 3.363], [9.277, 5.368, 4.314], [7.44, 4.628, 10.01], [4.198, 10.028, 10.12], [7.75, 3.084, 2.541], [0.954, 4.912, 0.914], [6.268, 9.263, 7.543], [9.584, 7.346, 1.771], [3.525, 6.712, 1.64], [1.331, 7.57, 9.445], [4.528, 6.504, 8.029], [1.713, 5.498, 6.35], [3.611, 3.937, 3.525], [5.127, 0.77, 4.224], [6.845, 7.797, 10.362]], "O": [[0.431, 6.801, 7.767], [4.802, 5.652, 3.366], [9.559, 8.599, 5.915], [8.404, 8.785, 0.907], [8.968, 1.39, 2.335], [8.601, 5.736, 8.792], [6.431, 10.46, 5.687], [3.082, 8.559, 0.595], [4.771, 8.253, 6.512], [5.91, 9.617, 0.704], [7.456, 4.961, 3.444], [7.728, 6.271, 0.974], [2.441, 6.175, 0.041], [6.76, 0.433, 8.671], [6.777, 2.06, 4.075], [5.25, 5.779, 6.389], [2.146, 2.475, 3.098], [8.644, 7.359, 3.632], [7.154, 2.16, 6.983], [5.984, 3.301, 9.394], [4.556, 1.491, 10.014], [0.275, 4.246, 9.622], [5.883, 8.001, 4.066], [2.991, 6.848, 5.391], [0.665, 3.958, 7.201], [0.499, 9.28, 9.85], [2.468, 3.997, 5.246], [1.053, 1.585, 5.338], [9.044, 5.381, 6.36], [5.266, 8.38, 9.13], [3.369, 2.406, 7.421], [0.779, 8.053, 2.59], [4.268, 10.128, 2.831], [4.37, 2.533, 4.78], [0.724, 0.078, 3.028], [9.512, 0.465, 7.594], [7.242, 7.893, 6.315], [9.363, 3.35, 4.011], [1.407, 10.221, 7.523], [1.605, 9.057, 5.165], [5.945, 6.044, 9.465], [9.027, 0.994, 10.099], [2.906, 7.921, 8.223], [0.576, 6.261, 4.815], [3.587, 0.392, 5.511], [5.517, 7.289, 1.56], [10.513, 6.625, 0.166], [2.957, 5.18, 8.004], [2.402, 5.193, 2.404], [2.635, 3.536, 0.045], [10.15, 5.447, 2.407], [4.348, 10.424, 8.033], [8.767, 3.134, 8.761], [7.847, 8.385, 8.685], [2.627, 0.517, 0.822], [6.156, 4.288, 1.285], [6.995, 9.971, 3.022], [0.566, 2.743, 1.304], [3.119, 7.908, 3.139], [8.922, 0.404, 4.917], [6.626, 1.774, 1.292], [8.683, 3.603, 0.756], [0.825, 1.789, 9.287], [4.178, 2.734, 1.922]]}}, "structure_relaxed_by_dft": {"cubic_cell_side_angstrom": 10.502, "positions_angstrom": {"Al": [[4.835, 6.896, 5.074], [1.658, 7.519, 4.186], [9.677, 4.501, 8.011], [8.228, 1.441, 8.37], [2.47, 2.234, 1.305], [6.367, 5.771, 2.283], [5.594, 8.912, 2.504], [2.772, 2.137, 5.67], [9.944, 2.62, 10.289], [5.302, 2.754, 0.561], [0.244, 0.179, 8.892], [7.587, 1.423, 5.45]], "Hf": [[3.002, 9.274, 6.645], [2.222, 9.612, 2.238], [7.863, 0.242, 1.148], [5.268, 1.859, 8.085], [8.917, 7.215, 7.317], [0.117, 10.328, 5.899], [7.811, 8.884, 4.643], [2.025, 3.347, 8.685], [0.211, 1.923, 3.365], [9.245, 5.363, 4.3], [7.423, 4.609, 9.98], [4.181, 9.996, 10.089], [7.727, 3.088, 2.521], [0.941, 4.893, 0.926], [6.268, 9.254, 7.526], [9.562, 7.332, 1.759], [3.523, 6.681, 1.65], [1.352, 7.56, 9.461], [4.53, 6.495, 8.016], [1.69, 5.501, 6.346], [3.583, 3.928, 3.533], [5.118, 0.775, 4.206], [6.84, 7.787, 10.34]], "O": [[0.443, 6.807, 7.762], [4.785, 5.635, 3.325], [9.541, 8.582, 5.882], [8.387, 8.773, 0.902], [8.947, 1.389, 2.321], [8.584, 5.738, 8.782], [6.434, 10.443, 5.674], [3.066, 8.519, 0.582], [4.769, 8.229, 6.507], [5.891, 9.601, 0.7], [7.43, 4.96, 3.428], [7.711, 6.255, 0.971], [2.438, 6.14, 0.049], [6.75, 0.432, 8.665], [6.762, 2.058, 4.048], [5.265, 5.762, 6.377], [2.137, 2.469, 3.102], [8.616, 7.346, 3.614], [7.133, 2.149, 6.967], [5.957, 3.292, 9.365], [4.55, 1.473, 9.984], [0.277, 4.239, 9.599], [5.867, 7.993, 4.062], [2.99, 6.837, 5.388], [0.661, 3.952, 7.189], [0.511, 9.269, 9.882], [2.453, 3.986, 5.251], [1.056, 1.574, 5.33], [9.038, 5.369, 6.358], [5.263, 8.365, 9.11], [3.35, 2.393, 7.408], [0.785, 8.02, 2.577], [4.251, 10.107, 2.82], [4.37, 2.533, 4.785], [0.713, 0.067, 3.018], [9.493, 0.452, 7.587], [7.236, 7.88, 6.301], [9.337, 3.347, 4.006], [1.398, 10.178, 7.532], [1.602, 9.037, 5.156], [5.936, 6.032, 9.451], [9.027, 0.989, 10.071], [2.916, 7.914, 8.226], [0.568, 6.254, 4.802], [3.586, 0.386, 5.494], [5.513, 7.289, 1.557], [10.493, 6.603, 0.164], [2.948, 5.18, 7.994], [2.37, 5.189, 2.426], [2.641, 3.527, 0.062], [10.114, 5.434, 2.41], [4.349, 10.404, 8.002], [8.741, 3.134, 8.741], [7.843, 8.378, 8.667], [2.624, 0.511, 0.815], [6.147, 4.278, 1.267], [6.981, 9.958, 3.011], [0.564, 2.727, 1.307], [3.119, 7.894, 3.134], [8.925, 0.432, 4.897], [6.617, 1.78, 1.257], [8.688, 3.606, 0.751], [0.832, 1.789, 9.269], [4.178, 2.717, 1.935]]}}, "run_times": ["melt and quench on the learned potential PET-MAD-S 1.6 (with VASP's single points, to correct its pressure), 4 runs (99 to 102 atoms): 4,451 to 7,224 s each on 4 vCPUs (AMD EPYC).", "r²SCAN+rVV10 relaxation in VASP, 6 runs (99 to 102 atoms): 255 to 1,175 s each on 16 vCPUs (AMD EPYC, Intel Xeon).", "r²SCAN response to a field in VASP, 4 runs (99 to 102 atoms): 770 to 1,406 s each on 16 vCPUs (AMD EPYC, Intel Xeon).", "r²SCAN+rVV10 force constants in VASP, 4 runs (99 to 102 atoms): 452 to 2,033 s each on 16 vCPUs (AMD EPYC, Intel Xeon).", "r²SCAN+rVV10 elastic constants in VASP, 6 runs (99 to 102 atoms): 794 to 1,374 s each on 16 vCPUs (AMD EPYC, Intel Xeon).", "HSE06 levels in VASP, 4 runs (99 to 102 atoms): 138 to 208 s each on 16 vCPUs (AMD EPYC, Intel Xeon).", "r²SCAN optical spectrum in VASP, 4 runs (99 to 102 atoms): 294 to 769 s each on 16 vCPUs (AMD EPYC).", "melt and quench on the learned potential PET-MAD-S 1.6, 2 runs (99 atoms): 3,518 to 3,731 s each on 4 vCPUs (Intel Xeon)."]}